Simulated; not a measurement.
{"formula": "AgAsOF4", "space_group": "P2_1/c", "property": "band gap under pressure", "method": {"name": "r²SCAN, from cells of slightly less and more volume with the shape and atoms relaxed, at 0 K", "program": "dft", "known_error": "In our tests of r²SCAN on nine mostly stiff crystals without moments, the gap's dE/d ln V was on average 1.0 eV from the measured one and its dE/dP 7 meV per GPa, though a soft crystal's error per GPa can be many times that."}, "notes": ["The remaining notes are on the crystal's structure and ground state.", "r²SCAN puts Cu's and Ag's filled d levels too high, so such a compound's gap is typically 1 to 2 eV too narrow, and can close."], "caution": "Some of these results are doubtful; see the notes after them.", "structure": {"cell": {"a": 4.94, "b": 6.073, "c": 12.44, "beta": 102.05}, "sites": [["Ag", "4e", 0.121, 0.1441, 0.1387], ["As", "4e", 0.4553, 0.1316, 0.4097], ["O", "4e", 0.3458, 0.1105, 0.5393], ["F", "4e", 0.1716, 0.5262, 0.837], ["F", "4e", 0.2499, 0.1363, 0.8694], ["F", "4e", 0.2693, 0.6861, 0.5356], ["F", "4e", 0.423, 0.6345, 0.2121]], "relaxed_in": "r²SCAN", "starting_structure": "a guess, made by putting other elements into another crystal's structure, and relaxing or resizing it with learned potentials"}, "values": {"gap_slope_with_pressure_meV_per_GPa": -22.4, "gap_slope_with_log_volume_eV": 0.74, "least_direct_gap_slope_with_log_volume_eV": 0.74, "hydrostatic_bulk_modulus_GPa": 32.9}, "ground_state": {"method": "r²SCAN", "program": "dft", "energy_above_hull_meV_per_atom": 0, "band_gap_eV": 2.19, "magnetic_order": "none"}, "notes_on_the_results": {"notes": ["With 2% less and more volume (steps of 0.02 in ln V), and the shape and atoms relaxed, the pressure changes by +0.72 and −0.60 GPa, which is a bulk modulus of 32.9 GPa. Each 1% of volume changes a by 0.78%, b by −0.13% and c by 0.52%, and the angles too.", "The r²SCAN gap changes by −15 meV when squeezed and by +14 meV when stretched, so dE/d ln V is 0.74 eV and dE/dP is −22.4 meV per GPa.", "The gap stays direct, so the least direct gap has nearly the same slope.", "Its elastic constants didn't settle whether the structure is mechanically stable, and these results are for it with its symmetry kept.", "A slope of under 1 eV in the volume is within the method's error, so even its sign is unsure."]}, "run_times": {"this_property": ["r²SCAN relaxation in a fixed cell, 7 runs (28 atoms, 112 k-points): from 19 s (5 steps) to 70 s (6 steps) on 16 vCPUs, summing to 4.6 min.", "r²SCAN single point with band energies, 3 runs (28 atoms, 30 k-points, bands at 40 k-points): 16 to 26 s each on 16 vCPUs (Intel Xeon), summing to 59 s.", "Together these used 89 vCPU-minutes."]}}